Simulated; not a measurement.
{"series": "A free film of hexagonal (P-3m1) La2O3 with (10-10) faces, 4 layers of cations thick, in a 2×1 cell, at its crystal's own lattice, with both faces ended alike", "what_changes": "the ending", "about": "These values are gathered from the members' own records, and the series may have further members that aren't given here. A pair of members is compared in the methods that have both. The methods disagree on it if two put it in opposite orders, each by more than any stated margin, and it's otherwise too close to tell if one is within that margin. Signs are counted likewise. A percentage is null where the mean size is within the margin. Agreement between methods doesn't show that they're right.", "quantities": [{"quantity": "the mean surface energy of its two faces, against free H2O at 0 K, in J/m²", "methods_and_checks": ["Single points, in VASP unless another code is named, on r²SCAN+rVV10 structures that the learned potential PET-MAD searched, at 0 K with static nuclei. One-shot HSE06 is HSE06's energy and levels on r²SCAN+rVV10's orbitals, without self-consistency. r²SCAN+rVV10's adsorption energies of water, with no vibrations, against 10 heats measured on oxides' powders: 39% off on average (our mark is 25%), and 10 are too large in size; the changes between them are 59% off (mark 50%), and 26 of 33 go the right way. This missed our marks. r²SCAN+rVV10's adsorption energies of water and ammonia, with no vibrations, against 6 from thermal desorption off single faces of TiO2 and MgO: 24% off on average (our mark is 25%), and 5 are too large in size; the changes between them are 40% off (mark 50%), and 6 of 6 go the right way. This met our marks. r²SCAN+rVV10's surface energies with water, against 7 measured on powders: 62% off on average (our mark is 25%), and 0 are too large in size; the changes between them are 92% off (mark 50%), and 13 of 17 go the right way. This missed our marks. A search with twice the effort, from another seed, found a lower form, by over 0.02 J/m², in 3 of 34 films with an ending or moved ions that keep their phase. The largest gain was 0.09 J/m², or 8% of their mean surface energy. The records give the forms so found, but a film with no such start may have missed as much."], "members": [{"member": "2 × (H2O taken up) on each face", "note": "The bare film that its change counts from is only metastable, 0.11 J/m² over one that has left the phase, in r²SCAN+rVV10.", "r²SCAN+rVV10": 0.086, "r²SCAN": -0.029, "PBEsol": 0.021, "LDA": -0.008, "one-shot HSE06": -0.056, "HSE06": -0.057}, {"member": "5 × (H2O taken up) on each face", "note": "The bare film that its change counts from is only metastable, 0.11 J/m² over one that has left the phase, in r²SCAN+rVV10.", "r²SCAN+rVV10": -1.145, "r²SCAN": -1.101, "PBEsol": -0.968, "LDA": -1.393, "one-shot HSE06": -0.895}], "agreement": {"margin": 0.02, "all methods": {"on_each_member's_sign": {"agree": 1, "disagree": 1}, "on_each_pair's_order": {"agree": 1, "disagree": 0}}, "r²SCAN against r²SCAN+rVV10": {"on_each_member's_sign": {"agree": 1, "disagree": 1}, "on_each_pair's_order": {"agree": 1, "disagree": 0}, "mean_difference": -0.0355, "mean_absolute_difference_as_percent_of_the_mean_size": 12.9, "mean_absolute_difference_in_changes_between_members_as_percent_of_their_mean_size": 12.9}, "PBEsol against r²SCAN+rVV10": {"on_each_member's_sign": {"agree": 2, "disagree": 0}, "on_each_pair's_order": {"agree": 1, "disagree": 0}, "mean_difference": 0.056, "mean_absolute_difference_as_percent_of_the_mean_size": 19.7, "mean_absolute_difference_in_changes_between_members_as_percent_of_their_mean_size": 19.7}, "LDA against r²SCAN+rVV10": {"on_each_member's_sign": {"agree": 1, "disagree": 0, "too_close_to_tell": 1}, "on_each_pair's_order": {"agree": 1, "disagree": 0}, "mean_difference": -0.171, "mean_absolute_difference_as_percent_of_the_mean_size": 27.8, "mean_absolute_difference_in_changes_between_members_as_percent_of_their_mean_size": 12.5}, "one-shot HSE06 against r²SCAN+rVV10": {"on_each_member's_sign": {"agree": 1, "disagree": 1}, "on_each_pair's_order": {"agree": 1, "disagree": 0}, "mean_difference": 0.054, "mean_absolute_difference_as_percent_of_the_mean_size": 31.8, "mean_absolute_difference_in_changes_between_members_as_percent_of_their_mean_size": 31.8}}}, {"quantity": "the film's energy over the compound's usual crystal, against free H2O at 0 K, in meV per cation", "methods_and_checks": ["Single points, in VASP unless another code is named, on r²SCAN+rVV10 structures that the learned potential PET-MAD searched, at 0 K with static nuclei. One-shot HSE06 is HSE06's energy and levels on r²SCAN+rVV10's orbitals, without self-consistency. r²SCAN+rVV10's adsorption energies of water, with no vibrations, against 10 heats measured on oxides' powders: 39% off on average (our mark is 25%), and 10 are too large in size; the changes between them are 59% off (mark 50%), and 26 of 33 go the right way. This missed our marks. r²SCAN+rVV10's adsorption energies of water and ammonia, with no vibrations, against 6 from thermal desorption off single faces of TiO2 and MgO: 24% off on average (our mark is 25%), and 5 are too large in size; the changes between them are 40% off (mark 50%), and 6 of 6 go the right way. This met our marks. r²SCAN+rVV10's surface energies with water, against 7 measured on powders: 62% off on average (our mark is 25%), and 0 are too large in size; the changes between them are 92% off (mark 50%), and 13 of 17 go the right way. This missed our marks. A search with twice the effort, from another seed, found a lower form, by over 0.02 J/m², in 3 of 34 films with an ending or moved ions that keep their phase. The largest gain was 0.09 J/m², or 8% of their mean surface energy. The records give the forms so found, but a film with no such start may have missed as much."], "members": [{"member": "2 × (H2O taken up) on each face", "note": "The bare film that its change counts from is only metastable, 0.11 J/m² over one that has left the phase, in r²SCAN+rVV10.", "r²SCAN+rVV10": 32.1, "r²SCAN": -10.7, "PBEsol": 7.7, "LDA": -2.8, "one-shot HSE06": -20.7, "HSE06": -21.4}, {"member": "5 × (H2O taken up) on each face", "note": "The bare film that its change counts from is only metastable, 0.11 J/m² over one that has left the phase, in r²SCAN+rVV10.", "r²SCAN+rVV10": -426.6, "r²SCAN": -410.2, "PBEsol": -360.5, "LDA": -518.9, "one-shot HSE06": -333.4}], "agreement": {"margin": 3.0, "all methods": {"on_each_member's_sign": {"agree": 1, "disagree": 1}, "on_each_pair's_order": {"agree": 1, "disagree": 0}}, "r²SCAN against r²SCAN+rVV10": {"on_each_member's_sign": {"agree": 1, "disagree": 1}, "on_each_pair's_order": {"agree": 1, "disagree": 0}, "mean_difference": -13.2, "mean_absolute_difference_as_percent_of_the_mean_size": 12.9, "mean_absolute_difference_in_changes_between_members_as_percent_of_their_mean_size": 12.9}, "PBEsol against r²SCAN+rVV10": {"on_each_member's_sign": {"agree": 2, "disagree": 0}, "on_each_pair's_order": {"agree": 1, "disagree": 0}, "mean_difference": 20.9, "mean_absolute_difference_as_percent_of_the_mean_size": 19.7, "mean_absolute_difference_in_changes_between_members_as_percent_of_their_mean_size": 19.7}, "LDA against r²SCAN+rVV10": {"on_each_member's_sign": {"agree": 1, "disagree": 0, "too_close_to_tell": 1}, "on_each_pair's_order": {"agree": 1, "disagree": 0}, "mean_difference": -63.6, "mean_absolute_difference_as_percent_of_the_mean_size": 27.7, "mean_absolute_difference_in_changes_between_members_as_percent_of_their_mean_size": 12.5}, "one-shot HSE06 against r²SCAN+rVV10": {"on_each_member's_sign": {"agree": 1, "disagree": 1}, "on_each_pair's_order": {"agree": 1, "disagree": 0}, "mean_difference": 20.2, "mean_absolute_difference_as_percent_of_the_mean_size": 31.8, "mean_absolute_difference_in_changes_between_members_as_percent_of_their_mean_size": 31.8}}}, {"quantity": "the film's gap, in eV", "methods_and_checks": ["Single points, in VASP unless another code is named, on r²SCAN+rVV10 structures that the learned potential PET-MAD searched, at 0 K with static nuclei. One-shot HSE06 is HSE06's energy and levels on r²SCAN+rVV10's orbitals, without self-consistency. The crystals' ionisation energies in HSE06, one-shot or self-consistent, against 9 from photoemission on oxides and GaN: 7% off on average (our mark is 10%), and 3 are too large in size; the changes between them are 71% off (mark 50%), and 24 of 27 go the right way. This missed our marks. A search with twice the effort, from another seed, found a lower form, by over 0.02 J/m², in 3 of 34 films with an ending or moved ions that keep their phase. The largest gain was 0.09 J/m², or 8% of their mean surface energy. The records give the forms so found, but a film with no such start may have missed as much. With hydrogen on the faces, the levels depend on which of several nearly tied arrangements is lowest. In 33 of our first 94 watered films with several forms, those within 0.1 eV of each other differed by over 0.5 eV in the vacuum's step, and by up to 1.9 eV, or 30% of an ionisation energy. One-shot gaps are wider than self-consistent ones by 10% in TiO2, 32% in CeO2, and within 5% of them in our other compounds that had both."], "members": [{"member": "2 × (H2O taken up) on each face", "note": "The bare film that its change counts from is only metastable, 0.11 J/m² over one that has left the phase, in r²SCAN+rVV10.", "r²SCAN+rVV10": 4.14, "one-shot HSE06": 5.34, "HSE06": 5.05}, {"member": "5 × (H2O taken up) on each face", "note": "The bare film that its change counts from is only metastable, 0.11 J/m² over one that has left the phase, in r²SCAN+rVV10.", "r²SCAN+rVV10": 4.21, "one-shot HSE06": 5.09}, {"member": "2 × (HF taken up) on each face", "note": "The bare film that its change counts from is only metastable, 0.11 J/m² over one that has left the phase, in r²SCAN+rVV10.", "r²SCAN+rVV10": 4.14, "one-shot HSE06": 5.42, "HSE06": 5.28}], "agreement": {"margin": 0.05, "all methods": {"on_each_member's_sign": {"agree": 3, "disagree": 0}, "on_each_pair's_order": {"agree": 0, "disagree": 2, "too_close_to_tell": 1}}, "one-shot HSE06 against r²SCAN+rVV10": {"on_each_member's_sign": {"agree": 3, "disagree": 0}, "on_each_pair's_order": {"agree": 0, "disagree": 2, "too_close_to_tell": 1}, "mean_difference": 1.12, "mean_absolute_difference_as_percent_of_the_mean_size": 26.9, "mean_absolute_difference_in_changes_between_members_as_percent_of_their_mean_size": null}, "HSE06 against r²SCAN+rVV10": {"on_each_member's_sign": {"agree": 2, "disagree": 0}, "on_each_pair's_order": {"agree": 0, "disagree": 0, "too_close_to_tell": 1}, "mean_difference": 1.03, "mean_absolute_difference_as_percent_of_the_mean_size": 24.8, "mean_absolute_difference_in_changes_between_members_as_percent_of_their_mean_size": null}}}, {"quantity": "the crystal's ionisation energy through the film's faces, as their mean, in eV", "methods_and_checks": ["Single points, in VASP unless another code is named, on r²SCAN+rVV10 structures that the learned potential PET-MAD searched, at 0 K with static nuclei. One-shot HSE06 is HSE06's energy and levels on r²SCAN+rVV10's orbitals, without self-consistency. The crystals' ionisation energies in HSE06, one-shot or self-consistent, against 9 from photoemission on oxides and GaN: 7% off on average (our mark is 10%), and 3 are too large in size; the changes between them are 71% off (mark 50%), and 24 of 27 go the right way. This missed our marks. A search with twice the effort, from another seed, found a lower form, by over 0.02 J/m², in 3 of 34 films with an ending or moved ions that keep their phase. The largest gain was 0.09 J/m², or 8% of their mean surface energy. The records give the forms so found, but a film with no such start may have missed as much. With hydrogen on the faces, the levels depend on which of several nearly tied arrangements is lowest. In 33 of our first 94 watered films with several forms, those within 0.1 eV of each other differed by over 0.5 eV in the vacuum's step, and by up to 1.9 eV, or 30% of an ionisation energy. One-shot gaps are wider than self-consistent ones by 10% in TiO2, 32% in CeO2, and within 5% of them in our other compounds that had both."], "members": [{"member": "2 × (H2O taken up) on each face", "note": "The bare film that its change counts from is only metastable, 0.11 J/m² over one that has left the phase, in r²SCAN+rVV10.", "r²SCAN+rVV10": 5.51, "one-shot HSE06": 6.22, "HSE06": 6.14}, {"member": "5 × (H2O taken up) on each face", "note": "The bare film that its change counts from is only metastable, 0.11 J/m² over one that has left the phase, in r²SCAN+rVV10.", "r²SCAN+rVV10": 5.51, "one-shot HSE06": 6.23}, {"member": "2 × (HF taken up) on each face", "note": "The bare film that its change counts from is only metastable, 0.11 J/m² over one that has left the phase, in r²SCAN+rVV10.", "r²SCAN+rVV10": 5.99, "one-shot HSE06": 6.71, "HSE06": 6.66}], "agreement": {"margin": 0.05, "all methods": {"on_each_member's_sign": {"agree": 3, "disagree": 0}, "on_each_pair's_order": {"agree": 2, "disagree": 0, "too_close_to_tell": 1}}, "one-shot HSE06 against r²SCAN+rVV10": {"on_each_member's_sign": {"agree": 3, "disagree": 0}, "on_each_pair's_order": {"agree": 2, "disagree": 0, "too_close_to_tell": 1}, "mean_difference": 0.717, "mean_absolute_difference_as_percent_of_the_mean_size": 12.6, "mean_absolute_difference_in_changes_between_members_as_percent_of_their_mean_size": 2.1}, "HSE06 against r²SCAN+rVV10": {"on_each_member's_sign": {"agree": 2, "disagree": 0}, "on_each_pair's_order": {"agree": 1, "disagree": 0}, "mean_difference": 0.65, "mean_absolute_difference_as_percent_of_the_mean_size": 11.3, "mean_absolute_difference_in_changes_between_members_as_percent_of_their_mean_size": 8.3}}}, {"quantity": "the energy of the change from the bare film, against free H2O at 0 K, in eV for each (H2O taken up)", "methods_and_checks": ["Single points, in VASP unless another code is named, on r²SCAN+rVV10 structures that the learned potential PET-MAD searched, at 0 K with static nuclei. One-shot HSE06 is HSE06's energy and levels on r²SCAN+rVV10's orbitals, without self-consistency. r²SCAN+rVV10's adsorption energies of water, with no vibrations, against 10 heats measured on oxides' powders: 39% off on average (our mark is 25%), and 10 are too large in size; the changes between them are 59% off (mark 50%), and 26 of 33 go the right way. This missed our marks. r²SCAN+rVV10's adsorption energies of water and ammonia, with no vibrations, against 6 from thermal desorption off single faces of TiO2 and MgO: 24% off on average (our mark is 25%), and 5 are too large in size; the changes between them are 40% off (mark 50%), and 6 of 6 go the right way. This met our marks. r²SCAN+rVV10's surface energies with water, against 7 measured on powders: 62% off on average (our mark is 25%), and 0 are too large in size; the changes between them are 92% off (mark 50%), and 13 of 17 go the right way. This missed our marks. A search with twice the effort, from another seed, found a lower form, by over 0.02 J/m², in 3 of 34 films with an ending or moved ions that keep their phase. The largest gain was 0.09 J/m², or 8% of their mean surface energy. The records give the forms so found, but a film with no such start may have missed as much."], "members": [{"member": "2 × (H2O taken up) on each face", "note": "The bare film that its change counts from is only metastable, 0.11 J/m² over one that has left the phase, in r²SCAN+rVV10.", "r²SCAN+rVV10": -2.323, "r²SCAN": -2.176, "PBEsol": -2.033, "LDA": -2.38, "one-shot HSE06": -2.061, "HSE06": -2.066}, {"member": "5 × (H2O taken up) on each face", "note": "The bare film that its change counts from is only metastable, 0.11 J/m² over one that has left the phase, in r²SCAN+rVV10.", "r²SCAN+rVV10": -1.663, "r²SCAN": -1.51, "PBEsol": -1.402, "LDA": -1.778, "one-shot HSE06": -1.325}], "agreement": {"margin": 0.03, "all methods": {"on_each_member's_sign": {"agree": 2, "disagree": 0}, "on_each_pair's_order": {"agree": 1, "disagree": 0}}, "r²SCAN against r²SCAN+rVV10": {"on_each_member's_sign": {"agree": 2, "disagree": 0}, "on_each_pair's_order": {"agree": 1, "disagree": 0}, "mean_difference": 0.15, "mean_absolute_difference_as_percent_of_the_mean_size": 7.5, "mean_absolute_difference_in_changes_between_members_as_percent_of_their_mean_size": 0.9}, "PBEsol against r²SCAN+rVV10": {"on_each_member's_sign": {"agree": 2, "disagree": 0}, "on_each_pair's_order": {"agree": 1, "disagree": 0}, "mean_difference": 0.276, "mean_absolute_difference_as_percent_of_the_mean_size": 13.8, "mean_absolute_difference_in_changes_between_members_as_percent_of_their_mean_size": 4.4}, "LDA against r²SCAN+rVV10": {"on_each_member's_sign": {"agree": 2, "disagree": 0}, "on_each_pair's_order": {"agree": 1, "disagree": 0}, "mean_difference": -0.086, "mean_absolute_difference_as_percent_of_the_mean_size": 4.3, "mean_absolute_difference_in_changes_between_members_as_percent_of_their_mean_size": 8.8}, "one-shot HSE06 against r²SCAN+rVV10": {"on_each_member's_sign": {"agree": 2, "disagree": 0}, "on_each_pair's_order": {"agree": 1, "disagree": 0}, "mean_difference": 0.3, "mean_absolute_difference_as_percent_of_the_mean_size": 15.1, "mean_absolute_difference_in_changes_between_members_as_percent_of_their_mean_size": 11.5}}}, {"quantity": "the mean surface stress, in N/m", "methods_and_checks": ["Single points, in VASP unless another code is named, on r²SCAN+rVV10 structures that the learned potential PET-MAD searched, at 0 K with static nuclei. One-shot HSE06 is HSE06's energy and levels on r²SCAN+rVV10's orbitals, without self-consistency. It hasn't been checked against measurements. A search with twice the effort, from another seed, found a lower form, by over 0.02 J/m², in 3 of 34 films with an ending or moved ions that keep their phase. The largest gain was 0.09 J/m², or 8% of their mean surface energy. The records give the forms so found, but a film with no such start may have missed as much."], "members": [{"member": "2 × (H2O taken up) on each face", "note": "The bare film that its change counts from is only metastable, 0.11 J/m² over one that has left the phase, in r²SCAN+rVV10.", "r²SCAN+rVV10": 0.88}, {"member": "5 × (H2O taken up) on each face", "note": "The bare film that its change counts from is only metastable, 0.11 J/m² over one that has left the phase, in r²SCAN+rVV10.", "r²SCAN+rVV10": 0.57}, {"member": "2 × (HF taken up) on each face", "note": "The bare film that its change counts from is only metastable, 0.11 J/m² over one that has left the phase, in r²SCAN+rVV10.", "r²SCAN+rVV10": 0.76}]}]}